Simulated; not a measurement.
{"formula": "Ce5Ge3C", "space_group": "Pm", "property": "electron–phonon coupling and superconductivity", "method": {"name": "An attempt at harmonic phonons and their coupling to the electrons by linear response in r²SCAN, without spin–orbit coupling, and then at the isotropic Eliashberg equations, with an assumed μ* of 0.13, the conventional value (arXiv:cond-mat/9604124), which we take at the phonons' root mean square energy", "program": "dft", "known_error": "In our tests on 39 superconductors it gave 0.3 to 5.5 times the measured transition temperature, and typically 1.3 times, on 20 its λ was typically 1.5 times the value inferred from experiment, and a few metals that hardly superconduct, or don't, got transitions of up to 12 K, but no crystal in those tests has f electrons among its bands."}, "notes": ["r²SCAN treats the f electrons of Ce as ordinary band electrons, which is wrong where they are nearly localised. Their repulsion, which is left out, makes them heavier, and can break pairs or bind them without phonons, so the real heat capacity and transition may be quite different. Spin–orbit coupling is left out, which may matter with Ce.", "The remaining notes are on the crystal's structure and ground state.", "r²SCAN leaves the 4f electron of trivalent Ce at the Fermi level, which can make an insulator a metal. A partly filled 4f shell has several states in r²SCAN, and a calculation can end in one that is up to 0.1 eV per atom above the lowest.", "r²SCAN can give a metal moments that are too large, or that the real one lacks, and can choose the wrong order."], "caution": "Some of these results are doubtful; see the notes after them.", "structure": {"cell": {"a": 8.845, "b": 6.38, "c": 8.847, "beta": 119.94}, "sites": [["Ce", "1a", 0, 0, 0], ["Ce", "1a", 0.2188, 0, 0.4492], ["Ce", "1a", 0.4495, 0, 0.2256], ["Ce", "1b", 0.2213, 0.5, 0.9964], ["Ce", "1b", 0.4443, 0.5, 0.4488], ["Ce", "1b", 0.9925, 0.5, 0.2191], ["Ce", "2c", 0.5536, 0.2763, 0.8883], ["Ce", "2c", 0.8861, 0.2247, 0.5554], ["Ge", "1a", 0.2302, 0, 0.8313], ["Ge", "1a", 0.6121, 0, 0.6267], ["Ge", "1a", 0.8174, 0, 0.2082], ["Ge", "1b", 0.2072, 0.5, 0.6121], ["Ge", "1b", 0.622, 0.5, 0.2331], ["Ge", "1b", 0.8281, 0.5, 0.8182], ["C", "2c", 0.215, 0.2483, 0.2171]], "relaxed_in": "r²SCAN", "starting_structure": "a calculated one from the Materials Project"}, "values": {"electron_phonon_coupling_lambda": null, "superconducting_temperature_K": null}, "ground_state": {"method": "r²SCAN", "program": "dft", "energy_above_hull_meV_per_atom": 38, "magnetic_order": "ferromagnetic"}, "notes_on_the_results": {"notes": ["No value is given. The ground state has moments, which a run in PBEsol didn't keep, and this calculation is of the crystal without them.", "It is a semimetal or a poor metal, with a plasma energy of 0.5 eV in r²SCAN, whose few carriers depend too much on the functional and the mesh. The run's numbers follow all the same. They may be far off.", "The DFT code relaxed the crystal again in r²SCAN, where its volume is 3.4% smaller and its space group becomes P6_3/m. Linear response gave its harmonic phonons and their coupling to the electrons, on a mesh that stands for a supercell 13 Å wide. The electrons' smearing of 0.4 eV, with which the phonons were calculated, can hide a weak charge-density wave. For the sums over the Fermi surface, the phonons and their coupling were interpolated onto a much denser mesh.", "Coupling: λ = 0.07, with 0.43 states per eV per atom at r²SCAN's Fermi level. The density of states is averaged over much less than 0.1 eV, and a mean over that range differs from it. The phonons that couple have a logarithmic mean of 6.4 meV and a root mean square of 9.7 meV, so λ⟨ω²⟩ = 6 meV². That product goes inversely as the mass of the atoms that move, so it weighs light atoms most, and compares the strength of scattering only between crystals of like masses. The highest phonon is 56.1 meV.", "Phonons under 5.2 meV give half of λ. By wavevector, the 11% of the zone that couples most strongly gives half. The three lowest of the 54 branches give 38%. By the atoms that move, Ce gives 0.05, Ge gives 0.02 and C gives 0.00.", "Transition: the isotropic Eliashberg equations give none down to 0.1 K with an assumed repulsion of μ* = 0.13, or even 0.10.", "The coupling makes the electrons 1 + λ = 1.07 times as heavy, and with that their heat capacity over the temperature is γ = 9.79 mJ/(mol K²) per formula unit. The bands alone give a plasma energy of E = 0.5 eV and a Fermi speed of v = 0.06 × 10⁶ m/s, in the mean over directions. With no isotropic transition, no gap, penetration depth or coherence length is given.", "With an eighth of the points on the mesh for the Fermi surface, λ comes out 11% lower. That is usually mostly the coarser mesh's own error, and no error bar. The density of states on the mesh for the Fermi surface is 37% below the converged one, so λ is probably about as much too low. The figure that is given for the states at the Fermi level is the converged one, and not the mesh's. The phonons' own mesh wasn't refined.", "The remaining notes are on the crystal's structure and ground state.", "The crystal's relaxation began in space group P6_3/mcm with 18 atoms in the primitive cell, and didn't keep that symmetry."]}, "run_times": {"this_property": ["r²SCAN single point (18 atoms, 24 k-points): 26 s on 4 vCPUs (AMD EPYC).", "r²SCAN relaxation, 2 runs (18 atoms): 52 s (90 k-points, 6 steps) and 58 s (252 k-points, 2 steps) on 16 vCPUs (AMD EPYC).", "r²SCAN DFPT electron–phonon coupling with its ground state, Boltzmann resistivity and Eliashberg equations (18 atoms, 6×6×6 k-mesh, 2×2×2 q-mesh, 14×14×14 fine k- and q-mesh): 79 min on 60 vCPUs (Intel Xeon).", "Together these used 80 vCPU-hours."]}}